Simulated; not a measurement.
{"formula": "Ba2Ag7In", "space_group": "P-4m2", "property": "orbital make-up of the electronic states", "method": {"name": "r²SCAN, with Löwdin's projections of the states", "program": "our DFT code", "known_error": "In our tests on 61 crystals, our DFT code and VASP agreed within 0.05 eV on a centre and 1 point on a share nine times in ten, but another choice of orbitals often changes a share by 10 to 60% of itself, and typically moves a centre by 0.1 eV, or by 0.3 for an early metal's d and 0.7 for a metal's p."}, "notes": ["Our DFT code projects the states on free atoms' orbitals, made orthogonal by Löwdin's method, and our own script averages over energy, so counts and shares are approximate.", "A shell's centre is the mean energy of the middle 80% of its filled states, over all its element's atoms, and its marks are the means around their 10% and 90% points. Its count includes its share of the bonds, so a formally empty shell has one too.", "Energies are from the Fermi level, and states are counted down to −12 eV, or −17 for Ba 5p, In 5s and In 5p. A shell may have gaps between its marks, so its centre is a mean and needn't be a level. Weight in a distant band can pull a mark far out, and the centre too.", "Densities of states are of both spins, and are converged to about 5%, except beside narrow peaks and in dips. Those at the Fermi level are averaged over about 0.1 eV, so beside a steep edge they take in its tail.", "The empty d shell of Ba is projected on for the shares, and not for the counts.", "The d shell of Ba is wide enough to take in part of the neighbours' states, so its weight at the Fermi level can be too high.", "These states are calculated without spin–orbit coupling, which would split Ba 5p and In 5p."], "caution": "Some of these results are doubtful; see the notes after them.", "structure": {"cell": {"a": 4.692, "c": 11.551}, "sites": [["Ba", "2g", 0, 0.5, 0.2415], ["Ag", "1a", 0, 0, 0], ["Ag", "1b", 0.5, 0.5, 0], ["Ag", "1c", 0.5, 0.5, 0.5], ["Ag", "2g", 0, 0.5, 0.634], ["Ag", "2g", 0, 0.5, 0.8709], ["In", "1d", 0, 0, 0.5]], "relaxed_in": "r²SCAN", "starting_structure": "a calculated one from the Alexandria database"}, "values": {"filled_shells": {"Ba 5p": {"electrons_per_atom": 6.0, "centre_eV": -13.99, "lower_mark_eV": -14.1, "upper_mark_eV": -13.9}, "Ag 4d": {"electrons_per_atom": 9.9, "centre_eV": -4.82, "lower_mark_eV": -5.7, "upper_mark_eV": -3.8}, "In 5s": {"electrons_per_atom": 1.6, "centre_eV": -5.29, "lower_mark_eV": -7.2, "upper_mark_eV": -1.4}, "In 5p": {"electrons_per_atom": 2.6, "centre_eV": -2.24, "lower_mark_eV": -5.4, "upper_mark_eV": -0.3}}, "states_at_the_fermi_level_per_eV_per_atom": 0.35, "mean_states_per_eV_per_atom_in_ranges_from_the_fermi_level": {"−1.5 to 0 eV": 0.33, "−0.3 to 0 eV": 0.34, "0 to 0.3 eV": 0.41, "0 to 1.5 eV": 0.54}, "shares_at_the_fermi_level_percent": {"Ba 5d": 30, "In 5p": 22, "Ag 4d": 7, "In 5s": 2, "the rest": 40}, "states_at_the_fermi_level_per_eV_per_atom_of_its_element": {"Ba 5d": 0.52, "Ag 4d": 0.034, "In 5s": 0.053, "In 5p": 0.77}}, "ground_state": {"method": "r²SCAN", "program": "our DFT code", "energy_above_hull_meV_per_atom": 45, "magnetic_order": "none"}, "notes_on_the_results": {"notes": ["Within 1.5 eV of the Fermi level the density of states, per eV and atom and averaged over about 0.1 eV, is highest (0.67) at +1.10 eV. Within 1.5 eV of the Fermi level it is lowest (0.22) at −1.40 eV.", "The rest of the states lies in shells that aren't named, such as most elements' outer s, or in no orbital, as between the atoms. At the Fermi level it is so large that the named shells are a poor description. Most metals' empty p shells aren't projected on, so their neighbours' counts and shares take in part of that weight."]}, "run_times": {"this_property": ["Our DFT code, r²SCAN single point with density of states, 2 runs (10 atoms, 192 k-points, 1,176-point k-mesh for the density of states): 41 to 50 s each on 16 vCPUs (AMD EPYC).", "Of these, the runs added for the analysis of the shells (methods run: r²SCAN) used 13 vCPU-minutes.", "Of these, the runs added for the analysis of the Fermi level (methods run: r²SCAN) used 11 vCPU-minutes.", "A calculation may also rest on runs that weren't added for it."]}}